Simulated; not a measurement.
{"formula": "SrCa3(CO3)4", "space_group": "R32", "property": "spin–orbit splittings at the band edges", "method": {"name": "r²SCAN with spin–orbit coupling", "program": "dft", "known_error": "In our tests on 11 semiconductors with no atom heavier than tellurium, r²SCAN's split-off energies were typically 5% under the measured ones (in Carrier and Wei, arXiv:cond-mat/0403409), while its gaps are usually too narrow, and its spin splittings have had only one test against measurement (Sakano et al., arXiv:1205.3005)."}, "notes": ["The bands, and so the gap, were made self-consistent with spin–orbit coupling, with no atom moved.", "Coordinates of k are in the reciprocal axes of the conventional cell.", "The remaining notes are on the crystal's structure and ground state.", "The gap in r²SCAN is typically 20 to 30% too narrow, by our tests."], "structure": {"cell": {"a": 10.159, "c": 8.736}, "sites": [["Sr", "3a", 0, 0, 0], ["Ca", "9d", 0.5324, 0, 0], ["C", "3b", 0, 0, 0.5], ["C", "9e", 0.466, 0, 0.5], ["O", "9e", 0.5929, 0, 0.5], ["O", "9e", 0.8735, 0, 0.5], ["O", "18f", 0.0072, 0.2064, 0.8262]], "relaxed_in": "r²SCAN", "starting_structure": "a calculated one from the Alexandria database"}, "values": {"r²SCAN_gap_without_the_coupling_eV": 5.55, "r²SCAN_gap_with_the_coupling_eV": 5.55, "valence_top_at": "Γ", "conduction_bottom_at": "near k = (0.02, 0, 0.52)", "valence_spin_splitting_meV": 0, "valence_spin_splitting_coefficient_α_eV_Å": "under 0.05", "conduction_spin_splitting_meV": 0}, "ground_state": {"method": "r²SCAN", "program": "dft", "energy_above_hull_meV_per_atom": 19, "magnetic_order": "none"}, "notes_on_the_results": {"notes": ["Without the coupling, neither edge is a threefold level that lies clear of the other bands, so no split-off energy is given.", "Spins at the valence edge: the band's two branches lie within 1 meV of each other. Near Γ they have no splitting that is linear in k, or one with a coefficient under 0.05 eV Å. The fit gives about 0.005, which is too small to be resolved here.", "Spins at the conduction edge: the band's two branches lie within 1 meV of each other. The edge is a valley away from the k-points at which time reversal makes them meet, so it has no linear coefficient."]}, "run_times": {"this_property": ["r²SCAN+SOC single point with band energies (20 atoms, 54 k-points, with a search for the band edges over many further k-points): 43 s on 16 vCPUs (AMD EPYC)."]}}